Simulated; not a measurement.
{"formula": "Ag2CrO4", "space_group": "Fddd", "property": "spin–orbit splittings at the band edges", "method": {"name": "r²SCAN with spin–orbit coupling", "program": "dft", "known_error": "In our tests on 11 semiconductors with no atom heavier than tellurium, r²SCAN's split-off energies were typically 5% under the measured ones (in Carrier and Wei, arXiv:cond-mat/0403409), while its gaps are usually too narrow, and its spin splittings have had only one test against measurement (Sakano et al., arXiv:1205.3005)."}, "notes": ["The bands, and so the gap, were made self-consistent with spin–orbit coupling, with no atom moved.", "The crystal has an inversion, which with time reversal keeps every level twofold, so no band's spins are split."], "values": {"r²SCAN_gap_without_the_coupling_eV": 0.73, "r²SCAN_gap_with_the_coupling_eV": 0.72, "valence_top_at": "Γ", "conduction_bottom_at": "Γ", "valence_spin_splitting_meV": 0, "valence_spin_splitting_coefficient_α_eV_Å": 0, "conduction_spin_splitting_meV": 0, "conduction_spin_splitting_coefficient_α_eV_Å": 0}, "measured": ["Measured on Ag2CrO4 (Pnma): band gap 1.75 eV (powder).", "Measured on Ag2CrO4 (orthorhombic, Pnma): band gap 1.69 eV (powder, 300 K, UV-vis diffuse reflectance)."], "structure": {"origin_choice": 2, "cell": {"a": 6.415, "b": 9.897, "c": 12.155}, "sites": [["Ag", "16f", 0.125, 0.471, 0.125], ["Cr", "8a", 0.125, 0.125, 0.125], ["O", "32h", 0.0244, 0.2761, 0.4517]], "relaxed_in": "r²SCAN", "starting_structure": "a calculated one from the Open Quantum Materials Database"}, "ground_state": {"method": "r²SCAN", "program": "dft", "energy_above_hull_meV_per_atom": 8, "magnetic_order": "none"}, "notes_on_the_results": {"notes": ["Without the coupling, neither edge is a threefold level that lies clear of the other bands, so no split-off energy is given.", "The remaining notes are on the crystal's structure and ground state.", "The crystal lies 8 meV per atom above another structure of this formula, one built by analogy with a form of Ag₂MoO₄, in space group Fd-3m.", "Another structure of this formula, a measured one (COD 1509782) in space group Pnma, lies 6 meV per atom below the crystal.", "At its size, the gap in r²SCAN is typically 20 to 40% too narrow, by our tests, and can be under half the real one."]}, "run_times": {"this_property": ["r²SCAN+SOC single point with band energies (14 atoms, 105 k-points, with a search for the band edges over many further k-points): 18 s on 16 vCPUs (AMD EPYC)."]}}